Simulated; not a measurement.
{"formula": "Sc2Ru3Zn", "space_group": "R-3m", "property": "Mössbauer parameters", "of": {"nucleus": "99Ru"}, "method": {"name": "r²SCAN", "program": "dft", "known_error": "In our tests its isomer shifts missed 11 measured ones by 0.06 mm/s on average, of a range of 1.9."}, "notes": ["The parameters are for atoms at rest. Velocities are for the γ ray of 89.4 keV. The coupling is eQVzz, for the excited level's tabulated quadrupole moment Q of +231 mb (Stone, IAEA, INDC(NDS)-0833, 2021).", "The hyperfine field rests on the calculated magnetic order, leaves out its orbital and dipolar parts, which can be as large, and isn't given as a value. In our tests on two oxides, with parallel spins, it was 0.9 and 2.9 times the measured one.", "The isomer shift is against Ru metal, from the density at the nucleus by a straight line that is fitted to the measured shifts of 11 sites. Four of those are complex ions, which we calculated in salts of our own choice. We haven't compared this nucleus's calculated couplings with measured ones.", "The gradients are those of the magnetic state, whose order, uneven filling of the orbitals or slight distortion can give a site a gradient or an asymmetry that the structure's symmetry forbids.", "The remaining notes are on the crystal's structure and ground state.", "r²SCAN can give a metal moments that are too large, or that the real one lacks, and can choose the wrong order."], "caution": "The crystal's structure or ground state is in some doubt; see the notes after the results.", "values": {"sites": {"Ru": {"isomer_shift_mm_per_s": 0.07, "quadrupole_coupling_mm_per_s": -0.38, "Vzz_1e21_V_per_m2": -4.88, "asymmetry": 0.75, "Vzz_axis": "at 35° to its shortest bond (to Zn)", "contact_hyperfine_field_T": null}}}, "structure": {"cell": {"a": 5.201, "c": 12.475}, "sites": [["Sc", "6c", 0, 0, 0.3771], ["Ru", "9d", 0.5, 0, 0.5], ["Zn", "3a", 0, 0, 0]], "relaxed_in": "r²SCAN", "starting_structure": "a calculated one from the Alexandria database"}, "ground_state": {"method": "r²SCAN", "program": "dft", "energy_above_hull_meV_per_atom": 60, "magnetic_order": "ferromagnetic"}, "notes_on_the_results": {"notes": ["At Ru the calculation gives a contact hyperfine field of −18.4 T, counted as positive along the crystal's net spin moment.", "By Löwdin's projections, Ru's d orbitals hold 7.48 electrons, and dxy + dx²−y² − (dxz + dyz)/2 − dz² is +0.19, with z along the axis of Vzz. These counts move charge from anions to cations, so they compare only between sites with like neighbours, and to about 0.03 electron. A positive imbalance makes Vzz more positive, but uneven p orbitals, which aren't counted, often outweigh it.", "The remaining notes are on the crystal's structure and ground state.", "The ground state leaves out spin–orbit coupling, which is strong on Ru, and can change or remove the moments, and with them the order and any gap."]}, "run_times": {"this_property": ["r²SCAN single point with electric field gradients, 2 runs (6 atoms, spin-polarised): 39 s (2,000 k-points) and 2.2 min (16×16×16 k-mesh) on 16 vCPUs (Intel Xeon).", "r²SCAN single point (6 atoms, 1,024 k-points, spin-polarised): 1.7 min on 4 vCPUs (Intel Xeon).", "Together these used 52 vCPU-minutes."]}}